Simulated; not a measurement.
{"formula": "Ti4WPd3", "space_group": "P4/mmm", "property": "altermagnetism and spin splitting", "method": {"name": "r²SCAN", "program": "dft", "known_error": "Its classing of a given order agreed with a second analysis for all 137 antiferromagnets in our tests, so it is as sure as the calculated order and structure."}, "notes": ["The values leave out spin–orbit coupling.", "The remaining notes are on the crystal's structure and ground state.", "r²SCAN can give a metal moments that are too large, or that the real one lacks, and can choose the wrong order."], "values": {"is_altermagnet": false, "largest_spin_moment_within_a_sphere_μB": 0.67}, "structure": {"cell": {"a": 3.088, "c": 13.266}, "sites": [["Ti", "2g", 0, 0, 0.1174], ["Ti", "2g", 0, 0, 0.3722], ["W", "1c", 0.5, 0.5, 0], ["Pd", "1d", 0.5, 0.5, 0.5], ["Pd", "2h", 0.5, 0.5, 0.2424]], "relaxed_in": "r²SCAN", "starting_structure": "a calculated one from the Alexandria database"}, "ground_state": {"method": "r²SCAN", "program": "dft", "energy_above_hull_meV_per_atom": 53, "magnetic_order": "antiferromagnetic"}, "notes_on_the_results": {"notes": ["In the calculated order, spins are parallel out to 3.09 Å, and opposed in all of the Ti2–Ti2 pairs at 3.39 Å and in none at 4.37 Å. An element's sites are numbered as they come in the structure. The real crystal's pattern can be another.", "It isn't an altermagnet, since an inversion takes one spin's atoms to the other's, which makes the two spins' bands the same at every k-point. None of the orders that were searched is one."]}}